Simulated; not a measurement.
{"formula": "LaFe2P2", "space_group": "I4/mmm", "property": "orbital make-up of the electronic states", "method": {"name": "r²SCAN, with Löwdin's projections of the states", "program": "our DFT code", "known_error": "In our tests on 61 crystals, our DFT code and VASP agreed within 0.05 eV on a centre and 1 point on a share nine times in ten, but another choice of orbitals often changes a share by 10 to 60% of itself, and typically moves a centre by 0.1 eV, or by 0.3 for an early metal's d and 0.7 for a metal's p."}, "notes": ["Our DFT code projects the states on free atoms' orbitals, made orthogonal by Löwdin's method, and our own script averages over energy, so counts and shares are approximate.", "A shell's centre is the mean energy of the middle 80% of its filled states, over all its element's atoms, and its marks are the means around their 10% and 90% points. Its count includes its share of the bonds, so a formally empty shell has one too.", "Energies are from the Fermi level, and states are counted down to −12 eV, or −17 for La 5d and P 3p. A shell may have gaps between its marks, so its centre is a mean and needn't be a level. Weight in a distant band can pull a mark far out, and the centre too.", "Densities of states are of both spins, and are converged to about 5%, except beside narrow peaks and in dips. Those at the Fermi level are averaged over about 0.1 eV, so beside a steep edge they take in its tail.", "The rest of the states lies in shells that aren't named, such as most elements' outer s, or in no orbital, as between the atoms. Most metals' empty p shells aren't projected on, so their neighbours' counts and shares take in part of that weight.", "The d shell of La is wide enough to take in part of the neighbours' states, so its weight in the filled states and at the Fermi level can be too high.", "The f shell of La is empty in the free atom, so its count is mixed in from other states, and its weight in the filled states and at the Fermi level depends much on the projection.", "The remaining notes are on the crystal's structure and ground state.", "r²SCAN puts the magnetic metals Cr, Fe and Co too low in energy beside many of their compounds, so one that has been made can seem unstable, most of all where that element is among its competing phases.", "In square sheets of Fe in tetrahedra, r²SCAN gives moments that are too large, and often a gap. Real crystals with such sheets are mostly metals, with smaller moments or, as in FeSe and LiFeAs, no magnetic order.", "r²SCAN can give a metal moments that are too large, or that the real one lacks, and can choose the wrong order."], "caution": "The crystal's structure or ground state is in some doubt; see the notes after the results.", "structure": {"cell": {"a": 3.807, "c": 11.661}, "sites": [["La", "2a", 0, 0, 0], ["Fe", "4d", 0, 0.5, 0.25], ["P", "4e", 0, 0, 0.3578]], "relaxed_in": "r²SCAN", "starting_structure": "a calculated one from the Materials Project"}, "values": {"filled_shells": {"La 5d": {"electrons_per_atom": 2.2, "centre_eV": null, "lower_mark_eV": null, "upper_mark_eV": -0.4}, "La 4f": {"electrons_per_atom": 0.2, "centre_eV": -2.13, "lower_mark_eV": -5.8, "upper_mark_eV": -0.3}, "Fe 3d": {"electrons_per_atom": 6.8, "centre_eV": -2.87, "lower_mark_eV": -5.1, "upper_mark_eV": -0.8}, "P 3p": {"electrons_per_atom": 3.8, "centre_eV": -4.23, "lower_mark_eV": -6.0, "upper_mark_eV": -1.6}}, "states_at_the_fermi_level_per_eV_per_atom": 0.43, "mean_states_per_eV_per_atom_in_ranges_from_the_fermi_level": {"−1.5 to 0 eV": 0.71, "−0.3 to 0 eV": 0.43, "0 to 0.3 eV": 0.44, "0 to 1.5 eV": 0.82}, "shares_at_the_fermi_level_percent": {"Fe 3d": 55, "La 5d": 21, "P 3p": 10, "La 4f": 5, "the rest": 10}, "states_at_the_fermi_level_per_eV_per_atom_of_its_element": {"La 5d": 0.44, "La 4f": 0.099, "Fe 3d": 0.58, "P 3p": 0.1}}, "ground_state": {"method": "r²SCAN", "program": "our DFT code", "energy_above_hull_meV_per_atom": 7, "magnetic_order": "antiferromagnetic"}, "notes_on_the_results": {"notes": ["Part of La 5d lies far down, among the s bands, which pull its lower mark down to −9.1 eV, and can pull its centre too, which comes out at −3.09 eV, so neither is given as a value.", "Within 1.5 eV of the Fermi level the density of states, per eV and atom and averaged over about 0.1 eV, is highest (1.24) at +0.75 eV. Within 1.5 eV of the Fermi level it is lowest (0.36) at −0.35 eV.", "The remaining notes are on the crystal's structure and ground state.", "In its magnetic order, a distortion strains the crystal by up to 1.5%, which is averaged out in the structure that is given."]}, "run_times": {"this_property": ["Our DFT code, r²SCAN single point with density of states (10 atoms, 7×7×7 k-mesh, 13×13×13 k-mesh for the density of states, spin-polarised): 18 s on 16 vCPUs (AMD EPYC)."]}}